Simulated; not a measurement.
{"formula": "C11H20N2O3", "space_group": "P1", "property": "spin–orbit splittings at the band edges", "method": {"name": "r²SCAN with spin–orbit coupling", "program": "dft", "known_error": "In our tests on 11 semiconductors with no atom heavier than tellurium, r²SCAN's split-off energies were typically 5% under the measured ones (in Carrier and Wei, arXiv:cond-mat/0403409), while its gaps are usually too narrow, and its spin splittings have had only one test against measurement (Sakano et al., arXiv:1205.3005)."}, "notes": ["The bands, and so the gap, were made self-consistent with spin–orbit coupling, with no atom moved.", "Coordinates of k are in the reciprocal axes of the conventional cell.", "The remaining notes are on the crystal's structure and ground state.", "In a crystal of molecules, the gap in r²SCAN+rVV10 was typically 35 to 45% narrower than by G₀W₀ in our tests."], "structure": {"cell": {"a": 5.873, "b": 6.863, "c": 7.67, "alpha": 89.38, "beta": 98.74, "gamma": 107.97}, "sites": [["C", "1a", 0, 0, 0], ["C", "1a", 0.015, 0.848, 0.8643], ["C", "1a", 0.0537, 0.6678, 0.4796], ["C", "1a", 0.1666, 0.3528, 0.1381], ["C", "1a", 0.2257, 0.1875, 0.0395], ["C", "1a", 0.4376, 0.132, 0.1448], ["C", "1a", 0.5506, 0.4189, 0.6029], ["C", "1a", 0.6395, 0.2324, 0.6459], ["C", "1a", 0.7238, 0.8307, 0.4069], ["C", "1a", 0.7984, 0.6557, 0.8395], ["C", "1a", 0.8771, 0.7547, 0.5523], ["H", "1a", 0.0153, 0.3943, 0.064], ["H", "1a", 0.1165, 0.2991, 0.2663], ["H", "1a", 0.1783, 0.6311, 0.5855], ["H", "1a", 0.1565, 0.7785, 0.3948], ["H", "1a", 0.1782, 0.8013, 0.8992], ["H", "1a", 0.1946, 0.9959, 0.6597], ["H", "1a", 0.2793, 0.2503, 0.9147], ["H", "1a", 0.3235, 0.4909, 0.1615], ["H", "1a", 0.3958, 0.0808, 0.2754], ["H", "1a", 0.3865, 0.4002, 0.6605], ["H", "1a", 0.4798, 0.0094, 0.0796], ["H", "1a", 0.5017, 0.4198, 0.4597], ["H", "1a", 0.6009, 0.2647, 0.1621], ["H", "1a", 0.5781, 0.8664, 0.4585], ["H", "1a", 0.6519, 0.7176, 0.2974], ["H", "1a", 0.8365, 0.9704, 0.3555], ["H", "1a", 0.8404, 0.0481, 0.9545], ["H", "1a", 0.9312, 0.0488, 0.6744], ["H", "1a", 0.9669, 0.9156, 0.1201], ["H", "1a", 0.9533, 0.5279, 0.4012], ["O", "1a", 0.4797, 0.0626, 0.6543], ["O", "1a", 0.7045, 0.5562, 0.9573], ["O", "1a", 0.8628, 0.2598, 0.6634], ["N", "1a", 0.0139, 0.9296, 0.6835], ["N", "1a", 0.7287, 0.6119, 0.6647]], "relaxed_in": "r²SCAN+rVV10", "starting_structure": "a measured one from the Crystallography Open Database"}, "values": {"r²SCAN_gap_without_the_coupling_eV": 5.24, "r²SCAN_gap_with_the_coupling_eV": 5.24, "valence_top_at": "near k = (0.15, −0.44, 0.04)", "conduction_bottom_at": "Γ", "valence_spin_splitting_meV": 3, "conduction_spin_splitting_meV": 0, "conduction_spin_splitting_coefficient_α_eV_Å": "under 0.05"}, "ground_state": {"method": "r²SCAN+rVV10", "program": "dft", "energy_above_hull_meV_per_atom": 101, "magnetic_order": "none"}, "notes_on_the_results": {"notes": ["Without the coupling, neither edge is a threefold level that lies clear of the other bands, so no split-off energy is given.", "Spins at the valence edge: the band's two branches lie 2.8 meV apart. The edge is a valley away from the k-points at which time reversal makes them meet, so it has no linear coefficient.", "Spins at the conduction edge: the band's two branches lie within 1 meV of each other. Near Γ they have no splitting that is linear in k, or one with a coefficient under 0.05 eV Å.", "The remaining notes are on the crystal's structure and ground state.", "Its volume ends 7% smaller than in the measured structure from which it began. The calculation leaves out thermal and zero-point expansion."]}, "run_times": {"this_property": ["r²SCAN single point, 2 runs (36 atoms): 7 s (36 k-points) and 16 s (160 k-points) on 16 vCPUs (AMD EPYC).", "r²SCAN single point with band energies, 2 runs (36 atoms, 36 k-points): 13 s (bands at 54 k-points) and 15 s (bands at 144 k-points) on 16 vCPUs (AMD EPYC).", "r²SCAN+SOC single point with band energies (36 atoms, 36 k-points, with a search for the band edges over many further k-points): 56 s on 16 vCPUs (AMD EPYC).", "Together these used 29 vCPU-minutes."]}}